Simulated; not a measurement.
{"step": "NH2NH* → NHNH* + H*", "face": "TiN(100)", "about": "Part of a network of reactions for the thermal atomic layer deposition of TiN on itself. The slab was cut from the crystal at rev-vdW-DF2's lattice (a = 4.230 Å), and is 6.4 Å thick, with its lowest 50% of atoms held and N and Ti outermost. In rev-vdW-DF2 it had the lowest surface energy of 6 endings with the film's own formula, of 6 low-index faces that aren't polar, each in its smallest cell. In rev-vdW-DF2's tests of this slab with Cl, CO and an adatom, a finer k-mesh than the energies' moved an energy of adsorption by up to 0.03 eV (1.4%), a wider cell (where the site was the same) by 0.010 eV (0.5%), and more held layers by 0.12 eV (6.2%), where the percentages are of those energies' mean size. Its low work function can bring the program's warning of density in the vacuum, but 7.5 Å more vacuum moved the energies of NH₃, NH₂ and Br by under 0.001 eV (0.1% of their binding). Vibrations are taken on a rigid slab, so by the reduced mass the stretch of a bond to one of its N, other than H's, can be a quarter or more too low.", "method": "Plane-wave PAW DFT in our DFT code. rev-vdW-DF2 made the structures and vibrations, from starts that learned potentials proposed, and r²SCAN+rVV10, optB88-vdW and RPBE are single points on those structures. optB88-vdW is close kin to rev-vdW-DF2, so their agreement shows little, and RPBE has no dispersion, so it binds large fragments too weakly. A star marks what is adsorbed. Each fragment is alone in its cell on a clean face, where a film that grows is crowded and rough. Energies are electronic, with no zero-point energy unless they say so. The slab is Ti48N48, with its lowest 48 atoms held, in a cell of 1.07 nm² by 22.5 Å, with a dipole correction. Its k-mesh is 2×2 shifted for structures and 3×3 for energies, which are extrapolated from a Gaussian smearing of 0.2 eV. Each energy had a search for lower electronic states. rev-vdW-DF2's also tested for a magnet, and the other methods have spin only where it found one. Wavenumbers are with the slab held still, so by the reduced mass the stretch of a bond to one of its atoms is too low, by up to about half where that atom is much the lighter. Reactants and products are each at their lowest found, and apart, from runs that aren't among those timed here. Atoms count as bonded within 1.22 times the sum of their covalent radii plus 0.1 Å, and hollows of different stacking aren't told apart.", "search": "The learned potential PET-MAD began 18 scans and 40 guesses with the bonds half made, and refined the lowest, which it also tried at 24 other places. Another learned potential climbed from 32 copies of the lowest tops. DFT tried 1 of the lowest paths, and a lower one may exist. Moves between sites and conformers are taken to be faster than the step. One calculator jumped between all these structures, which is the likely cause of any warning on its trajectory's energy.", "known_errors": ["Against 15 barriers of small molecules on Ru, Rh, Ir and NiAl, derived from measurements (three are those of functionals that match molecular beams, one of them RPBE), the mean absolute error was 0.41 eV (46% of the mean size) in rev-vdW-DF2, 0.50 (55%) in r²SCAN+rVV10, 0.35 (39%) in optB88-vdW and 0.16 (18%) in RPBE. On average rev-vdW-DF2 put the 7 from the gas 0.56 eV (77%) too low, the 5 splittings on the surface 0.29 eV (31%) too low and the 3 recombinations 0.28 eV (22%) too high. In rev-vdW-DF2, 29 differences between them of over 0.2 eV (0.87 on average) were 58% off, and 86% had the right sign. So rev-vdW-DF2 missed our pass mark (0.2 eV and 25%, with differences under 50% off and 85% right in sign). RPBE met it. Trends between faces are barely tested. No measured case had a halogen, a precursor or a large ligand, or was on Mo or a silicide.", "A random 162 steps were searched again on PET-MAD alone, about three times as hard and from another seed. In rev-vdW-DF2 its top was over 0.1 eV lower (about 14% of a typical barrier) in 24, and that much higher in 11. Only 10 of the lower ones were converged saddles that lead to the products, and those were at most 0.5 eV lower.", "As a test of the program alone, VASP made r²SCAN+rVV10 single points on the same structures for 1099 steps of smaller fragments without spin. Its barriers differed from our DFT code's by a mean 0.004 eV (0.6% of their mean size), and by at most 0.03."], "outcome": "The top is a saddle that was converged on DFT's forces, with a negative curvature along its mode. DFT relaxations from its two sides gave the structures before and after it. Those could stop at 0.05 eV/Å, so either may be a shelf and no true minimum.", "top_above_the_reactants_eV": {"rev-vdW-DF2": 1.06, "r²SCAN+rVV10": 1.13, "optB88-vdW": 1.13, "RPBE": 1.18, "range": "0.12 eV, 11% of their mean size (0.07 eV without RPBE)"}, "reaction_energy_eV": {"rev-vdW-DF2": 0.51, "r²SCAN+rVV10": 0.44, "optB88-vdW": 0.43, "RPBE": 0.51, "range": "0.08 eV, 17% of their mean size (0.08 eV without RPBE)", "signs": "agree"}, "rates": {"about": "By transition-state theory, at kT/h over the highest in free energy of the top and the two sides, with no tunnelling, diffusion or count of equivalent paths. Where two fragments meet, a constant is per site, and is to be multiplied by both coverages. The adsorbate's atoms vibrate harmonically on a rigid slab, with imaginary modes and those under 50 cm⁻¹ raised to that, which understates the entropy of what is loosely bound.", "°C": [200, 300, 400], "forward": {"rev-vdW-DF2_zero_point_change_to_the_top_eV": -0.15, "rev-vdW-DF2_prefactor_over_the_top_at_300_°C_per_s": "2.3e+12", "log10_rate_constant_per_s": {"rev-vdW-DF2": [2.6, 4.4, 5.6], "r²SCAN+rVV10": [2.0, 3.8, 5.1], "optB88-vdW": [1.9, 3.8, 5.1], "RPBE": [1.5, 3.4, 4.7], "range": [1.1, 1.0, 0.9], "range_without_RPBE": [0.7, 0.6, 0.5]}}, "backward": {"rev-vdW-DF2_zero_point_change_to_the_top_eV": 0.01, "rev-vdW-DF2_prefactor_over_the_top_at_300_°C_per_s": "4.7e+12", "log10_rate_constant_per_s": {"rev-vdW-DF2": [6.6, 7.6, 8.4], "r²SCAN+rVV10": [5.2, 6.5, 7.4], "optB88-vdW": [5.0, 6.3, 7.3], "RPBE": [5.4, 6.7, 7.6], "range": [1.6, 1.3, 1.1], "range_without_RPBE": [1.6, 1.3, 1.1]}}}, "in_rev-vdW-DF2": {"apart": {"NH2NH*": "N to 1 Ti (×2)", "H*": "H to 1 Ti", "NHNH*": "N to 1 Ti (×2)"}, "along_the_path": {"before": {"eV_against_the_top_on_the_structures_mesh": -1.09, "parting_N3–H4_Å": 1.03, "bonded": "N to 1 Ti (×2)"}, "top": {"eV_against_the_top_on_the_structures_mesh": 0.0, "parting_N3–H4_Å": 1.39, "bonded": "N to 1 Ti (×2); H to 1 N and 1 Ti"}, "after": {"eV_against_the_top_on_the_structures_mesh": -0.18, "parting_N3–H4_Å": 1.93, "bonded": "N to 1 Ti (×2); H to 1 N"}}, "at_the_top": {"bonds_to_the_slab_Å": {"N1–Ti(s)": [2.03], "N3–Ti(s)": [2.2], "H4–N(s)": [1.23], "H4–Ti(s)": [2.08]}, "own_bonds_Å": {"N1–H2": 1.03, "N1–N3": 1.41, "N3–H5": 1.02}, "bader_charge_e": -0.49, "bader_charges_e": {"N1": -0.75, "H2": 0.32, "N3": -0.79, "H4": 0.4, "H5": 0.33}, "work_function_eV": {"clean": 3.17, "with_it": 3.04}, "d_band_centre_of_the_bonded_atoms_when_clean_eV": 0.79, "largest_move_of_a_slab_atom_Å": 0.23, "wavenumbers_cm-1": "1189i 205 229 334 407 419 493 573 963 1171 1298 1342 1385 3330 3354", "structure_Å": "N1 0.00 0.00 1.97; H2 -0.06 0.56 2.82; N3 -0.99 -1.00 1.95; H4 -1.77 -0.27 1.07; H5 -1.30 -1.28 2.89; Ti(s) 0.40 0.60 0.07; Ti(s) -1.25 -1.96 -0.01; N(s) -1.78 0.24 -0.05"}}, "run_times": ["a search for a fragment's poses with the learned potential PET-MAD (101 atoms): 117 s on 16 vCPUs (AMD EPYC).", "a search for a step's saddles with the learned potential PET-MAD (101 atoms): 827 s on 16 vCPUs (AMD EPYC).", "rev-vdW-DF2 search for a saddle and its ends in our DFT code, with the learned potential PET-MAD choosing the steps (101 atoms): 660 s on 16 vCPUs (Intel Xeon).", "rev-vdW-DF2 relaxation of a slab in our DFT code (96 atoms): 72 s on 16 vCPUs (Intel Xeon).", "rev-vdW-DF2 single point on a slab in our DFT code, with a search for lower electronic states, 3 runs (96 to 101 atoms): 50 to 317 s each on 16 vCPUs (AMD EPYC, Intel Xeon).", "r²SCAN+rVV10 single point on a slab in our DFT code, with a search for lower electronic states, 2 runs (96 to 101 atoms): 131 to 136 s each on 16 vCPUs (AMD EPYC).", "optB88-vdW single point on a slab in our DFT code, with a search for lower electronic states, 2 runs (96 to 101 atoms): 49 to 105 s each on 16 vCPUs (AMD EPYC, Intel Xeon).", "RPBE single point on a slab in our DFT code, with a search for lower electronic states, 2 runs (96 to 101 atoms): 38 to 47 s each on 16 vCPUs (AMD EPYC, Intel Xeon).", "searches for saddles and their ends with a learned potential, and not DFT (101 atoms): 28 s on one shared H100.", "rev-vdW-DF2 force constants of an adsorbate by finite differences in our DFT code (101 atoms): 912 s on 16 vCPUs (Intel Xeon)."]}